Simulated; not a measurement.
{"formula": "C5H13ClN2O", "space_group": "P2_1", "property": "effective masses", "method": {"name": "r²SCAN+rVV10 without spin–orbit coupling or phonons, as the bare bands' conductivity masses, averaged over each edge's carriers at 300 K", "program": "The DFT code and BoltzTraP2 26.3.1"}, "notes": ["A carrier's mass is the harmonic mean over directions.", "The distance to the next band is the least at one k-point, among the states within 0.1 eV of the edge.", "Values are capped at 50 mₑ. A heavier mass is only rough, and the interpolation's noise can make it far too light.", "Coordinates of k are in the reciprocal axes of the conventional cell.", "The remaining notes are on the crystal's structure and ground state.", "In a crystal of molecules, the gap in r²SCAN+rVV10 was typically 35 to 45% narrower than by G₀W₀ in our tests."], "structure": {"cell": {"a": 5.277, "b": 7.37, "c": 9.489, "beta": 92.59}, "sites": [["C", "2a", 0.0511, 0, 0.42], ["C", "2a", 0.1633, 0.8396, 0.3428], ["C", "2a", 0.1948, 0.8847, 0.186], ["C", "2a", 0.3933, 0.0293, 0.1623], ["C", "2a", 0.4085, 0.7745, 0.4176], ["H", "2a", -0.0095, 0.9556, 0.5229], ["H", "2a", 0.0108, 0.9265, 0.1401], ["H", "2a", 0.0237, 0.7295, 0.3416], ["H", "2a", 0.112, 0.5568, 0.6397], ["H", "2a", 0.1416, 0.6167, 0.1241], ["H", "2a", 0.1377, 0.2359, 0.1964], ["H", "2a", 0.1906, 0.1076, 0.4385], ["H", "2a", 0.2646, 0.7488, 0.0009], ["H", "2a", 0.3759, 0.7505, 0.5289], ["H", "2a", 0.4524, 0.6782, 0.1351], ["H", "2a", 0.4528, 0.3001, 0.176], ["H", "2a", 0.4426, 0.3768, 0.5876], ["H", "2a", 0.4805, 0.6486, 0.3734], ["O", "2a", 0.3896, 0.4862, 0.8682], ["N", "2a", 0.2706, 0.72, 0.1074], ["N", "2a", 0.3197, 0.2005, 0.1805], ["Cl", "2a", 0.1922, 0.9642, 0.8277]], "relaxed_in": "r²SCAN+rVV10", "starting_structure": "a measured one from the Crystallography Open Database"}, "values": {"electron_mass_mₑ": 7.2, "electron_masses_by_direction_mₑ": {"at 9° from a": 4.0, "along b": 8.2, "at 9° from the normal to the ab plane": 22}, "electron_density_of_states_mass_mₑ": 11, "effective_density_of_conduction_states_at_300_K_per_cm3": 9.2e+20, "conduction_bottom_at": "zone-boundary point k = (0.5, 0.5, −0.5)", "distance_to_the_next_conduction_band_eV": 0.0, "hole_mass_mₑ": 11, "hole_masses_by_direction_mₑ": {"along b": 4.7, "along a": 20, "normal to the ab plane": "over 50"}, "hole_density_of_states_mass_mₑ": 15, "effective_density_of_valence_states_at_300_K_per_cm3": 1.5e+21, "valence_top_at": "zone-boundary point k = (0.5, 0, −0.5)", "distance_to_the_next_valence_band_eV": 0.0}, "ground_state": {"method": "r²SCAN+rVV10", "program": "dft", "energy_above_hull_meV_per_atom": 75, "magnetic_order": "none"}, "notes_on_the_results": {"notes": ["Two bands meet at the conduction bottom, to within 5 meV.", "Holes, whose edge lies at the zone-boundary point k = (0.5, 0, −0.5): 4.65 mₑ along b, 19.9 along a and 210 normal to the ab plane, with a harmonic mean of 11.1. Their density-of-states mass, with all bands and valleys, is 15.5 mₑ. At the edge's own wavevector, the next band lies 0.07 eV lower. Among the states within 0.1 eV of the edge, that vertical distance falls to zero.", "The remaining notes are on the crystal's structure and ground state.", "Its volume ends 6% smaller than in the measured structure from which it began. The calculation leaves out thermal and zero-point expansion."], "on_the_method": {"known_error": "We have no test on crystals of molecules or on bands as narrow as its electrons' and holes', whose masses depend strongly on the functional, and whose real carriers often hop as small polarons."}}, "run_times": {"this_property": ["r²SCAN+rVV10 single point with band energies, 6 runs (44 atoms, 30 k-points): from 7 s (bands at 1 k-point) to 42 s (bands at 320 k-points) on 16 vCPUs (AMD EPYC), summing to 2.7 min.", "BoltzTraP2, band interpolation and Boltzmann transport (44 atoms, 7 bands, 521 irreducible k-points): 7 s on 4 vCPUs (AMD EPYC).", "Together these used 44 vCPU-minutes."]}}